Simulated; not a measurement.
{"formula": "CdSe", "space_group": "P6_3mc", "property": "barrier to an ion's migration", "of": {"ion": "Cd", "charge": 2, "mechanism": "vacancy", "path": "the easiest"}, "method": {"name": "r²SCAN+rVV10 in a supercell, on paths from nudged elastic bands in the learned potential PET-MAD", "program": "The DFT code, with UPET 0.3.1 and ASE 3.30 for the paths", "known_error": "For doubly charged ions in crystals without moments we have compared only four barriers with measurements, which plain r²SCAN missed by 0.1 to 0.3 eV, three of them too low."}, "notes": ["The barrier is the least energy, above the lowest form of one isolated vacancy, at which the hops that were found join into an endless path. The energy to make the vacancy, its binding to other defects, and zero-point motion are left out.", "The supercell has 48 atoms and repeats every 11.1 Å, with the crystal's lattice held. The vacancy is made by removing Cd²⁺, against a uniform background charge, so no polaron goes with it.", "The potential's own values and the size corrections come from structures that the learned potential PET-MAD relaxed and DFT didn't. The potential was trained on r²SCAN, and has no notion of charge.", "Each energy has its own size correction, for the strain between the defect and its periodic copies, which the potential finds in a cell of 192 atoms. By a sum over point charges, the charge's interaction with its copies makes the barrier too high by about 0.8 eV divided by the static permittivity, which wasn't calculated.", "Fixed settings of the search for hops, unless a run says otherwise: BFGS relaxes the defect's forms to 0.015 eV/Å or for 150 steps, whichever comes first. A band starts with 5 to 9 images between its ends, and has springs of 1 eV/Å² and the improved tangent. FIRE moves it to 0.3 eV/Å or for 25 steps, and then, with its top image climbing and looser limits for the others, to 0.04 eV/Å or for 80 steps. A band that passes a resting place is split there. A top image that hasn't settled is then moved on its own, by BFGS. A hop is given up if its ends relax to other places, if over 0.12 eV/Å is left on its top image, or if an atom jumps over 2.2 Å between images. In a larger cell BFGS relaxes each form and saddle to 0.01 eV/Å or for 110 steps, with a saddle kept from moving along its band. Any band still running 120 minutes into the search is stopped, and so is any relaxation at 180 minutes.", "Fixed settings of DFT's correction of a hop: it takes up to 10 quasi-Newton steps, which start from the potential's force constants and move no atom over 0.2 Å. They end once the next is predicted to change the energy by under 0.02 eV, or 0.06 after the last that is allowed, and that change is added. A saddle whose first forces reach 0.15 eV/Å (rms) is also tested by a step off it."], "caution": "Some of these results are doubtful; see the notes after them.", "structure": {"cell": {"a": 4.317, "c": 7.041}, "sites": [["Cd", "2b", "1/3", "2/3", 0], ["Se", "2b", "1/3", "2/3", 0.3759]], "relaxed_in": "r²SCAN+rVV10", "starting_structure": "a measured one from the Crystallography Open Database"}, "values": {"barrier_eV": 0.9, "path_crosses_the_crystal": "in all three directions", "hops_calculated_in_DFT": [{"between": "two Cd sites", "length_Å": 4.31, "saddle_above_the_lowest_form_eV": 0.9}, {"between": "two Cd sites", "length_Å": 4.32, "direction": "along a", "saddle_above_the_lowest_form_eV": 0.91}], "neighbours_of_the_moving_ion": {"at_the_limiting_saddle": "2 Se at 2.47 to 2.55 Å, 2 more Se at 3.12 Å and 2 Cd at 3.56 Å", "nearest_other_atom_there": "Se at 3.80 Å", "nearest_Se_there_had_they_not_moved": "2.04 to 2.38 Å", "nearest_Se_when_it_is_on_its_lattice_site": "4 at 2.64 Å"}, "size_correction_in_the_barrier_eV": -0.05, "by_the_learned_potential_alone": {"barrier_eV": 0.85, "energies_along_the_limiting_hop_without_size_correction_eV": [0.0, 0.07, 0.34, 0.76, 0.9, 0.79, 0.49, 0.12, 0.01], "limiting_hop_bows_by_Å": 0.7}}, "ground_state": {"method": "r²SCAN+rVV10", "program": "dft", "energy_above_hull_meV_per_atom": 0, "magnetic_order": "none"}, "notes_on_the_results": {"notes": ["For the vacancy, DFT's energy is that of a structure which the potential relaxed and DFT didn't, since DFT's forces on it were already small.", "On the potential's vacancy and saddle, r²SCAN+rVV10 found forces of 0.07 eV/Å (rms). Relaxing the saddle in r²SCAN+rVV10 moved atoms by up to 0.16 Å. That took 1 step for the saddle.", "In the supercell the potential has 0.90 eV for the saddle that limits its own easiest path, and on the same structures, with no atom moved, a second potential, PET-OMat, has 0.96 eV.", "The search follows a limited number of forms and hops, and can miss a lower path. Of 3 candidate hops, 2 were followed to a saddle.", "The remaining notes are on the crystal's structure and ground state.", "At its size, the gap in r²SCAN+rVV10 is typically 20 to 40% too narrow, by our tests, and can be under half the real one."]}, "run_times": {"this_property": ["The learned potential PET-MAD, relaxations and nudged elastic bands for a vacancy's hops (47 atoms, at least 2 paths, minima and saddles relaxed again with 191 atoms): 1.9 min on 16 vCPUs (AMD EPYC).", "The learned potential PET-MAD, finite-difference Hessian to precondition DFT's steps, 3 runs (47 atoms): 21 to 24 s each on 4 vCPUs (Intel Xeon), summing to 69 s.", "r²SCAN+rVV10 single point, 5 runs (47 atoms, 1 k-point, charged cell): 2.9 to 4.3 min each on 4 vCPUs, summing to 19 min.", "Together these used 1.9 vCPU-hours."]}}